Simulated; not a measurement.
{"formula": "LaZr2Ag", "space_group": "P4mm", "property": "optical response and colour of a metal", "method": {"name": "r²SCAN", "program": "dft", "known_error": "In our tests on 21 metals, its reflectance near 633 nm missed the measured one by 4 percentage points in the median, but by 19 to 28 in copper, TiN and AuAl₂, and in an earlier test by 38 in VN."}, "notes": ["The spectrum is that of independent particles, without local fields or spin–orbit coupling. The free electrons' damping isn't calculated, but taken as 0.1 eV. The transitions between bands are smeared by 0.1 eV, and their lifetimes, which would smooth peaks and dips, are left out.", "A reflectance is a flat surface's at normal incidence, and the colour is that of its mirror reflection in daylight. They and ε are means over polarisations. The film is free-standing and has that mean ε, and the sunlight is AM1.5G. The sphere is far smaller than the wavelength, and a value for a range is a mean over photon energy.", "r²SCAN puts the filled d bands of Ag too high, so any transitions from them begin too low, in a true metal by some tenths of an eV. r²SCAN misplaces the f levels of La, so the transitions from or to them are unreliable.", "The lowest plasmon is taken as the first energy at which ε₁ rises through zero with an ε₂ under 2, or under 5 if that zero is sharp. The strongest peak of energy loss can lie far higher. Over 8 eV ε₁ often grazes zero, so the plasmon can be many eV wide, and another zero could have counted. Its energy hasn't been tested against measurement."], "values": {"unscreened_plasma_energy_of_free_electrons_eV": 3.69, "least_unscreened_plasma_energy_over_polarisations_eV": 3.11, "polarisation_of_plasmon_and_onset": "across c", "lowest_plasmon_eV": 12.13, "interband_onset_eV": null, "reflectance_percent": {"450 nm": 56, "550 nm": 64, "633 nm": 62, "650 nm": 63}, "permittivity_at_633_nm": {"ε1": -6.0, "ε2": 23}, "interband_ε2": {"0.5 eV": 66, "0.75 eV": 60, "1 eV": 49, "1.25 eV": 43, "1.5 eV": 36, "2 eV": 23, "3 eV": 12, "5 eV": 5.3}, "plasmonic_quality_−ε1/ε2_at_633_nm": 0.27, "colour_CIELAB": {"L*": 83, "a*": -2, "b*": 5, "C*": 6}, "sunlight_absorbed_by_an_opaque_piece_percent": 35, "daylight_through_a_10_nm_film_percent": 21, "width_of_hyperbolic_range_eV": 0.0, "absorption_of_a_small_sphere_in_water_um2_per_um3": {"400 to 700 nm": 17, "700 to 1350 nm": 3.7}, "mean_interband_ε2_from_800_to_2500_nm": 50}, "structure": {"cell": {"a": 3.33, "c": 9.019}, "sites": [["La", "1a", 0, 0, 0], ["Zr", "1a", 0, 0, 0.4637], ["Zr", "1b", 0.5, 0.5, 0.6901], ["Ag", "1b", 0.5, 0.5, 0.2631]], "relaxed_in": "r²SCAN", "starting_structure": "a calculated one from the Alexandria database"}, "ground_state": {"method": "r²SCAN", "program": "dft", "energy_above_hull_meV_per_atom": 102, "magnetic_order": "none"}, "notes_on_the_results": {"notes": ["The free electrons' plasma energy is 3.69 eV (3.9 across c and 3.1 along c). The plasmon is given for light polarised across c, where the crystal conducts best. That polarisation's ε₁ first rises through zero at 0.67 eV, but with an ε₂ of 57 that is too damped to count as a plasmon. The lowest zero that is sharp, or has little loss, is the plasmon at 12.13 eV.", "For light polarised across c, the ε₂ of the transitions between bands is already over 1 at 0.3 eV, the lowest energy that is looked at, so no onset is given. A clear window, in which it stays under 1 just above the plasmon, is looked for only where the plasmon lies under 5 eV.", "At 633 nm, depending on the polarisation, it reflects 61% across c and 64% along c, a contrast of 3 points.", "The absorption of a small sphere of it in water has no strong, clear peak between 0.5 and 5 eV, but rises to 95 μm² per μm³ by 5 eV. The sphere's plasmon needs ε₁ near −3.5 and a small ε₂.", "From 0.73 eV to 1.17 eV, ε₁ is negative for one polarisation and positive for another, and that is the widest of several such stretches. But to count as hyperbolic it has to be larger in size than ε₂ in both, and no such range is 0.05 eV wide. Within that stretch it comes nearest at 1.08 eV, where ε is 4.1 + 46i across c and −12 + 54i along c."]}, "run_times": {"this_property": ["r²SCAN single point with independent-particle optics (4 atoms, 588 k-points, 147-point k-mesh for the optics, 79 bands, k·p interpolation between the k-points): 49 s on 4 vCPUs (Intel Xeon)."]}}